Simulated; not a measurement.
{"property": "core-level binding energies and their shifts (XPS)", "surface": "TiN(111), with a full layer of O in the places of the next N, and H on one O in three", "species": "NH2 (amino radical), adsorbed whole. Its N is bonded to 1 Ti of the surface. Within the slab 3 Ti–N bonds opened.", "structure_from": "r²SCAN+rVV10 in our DFT code relaxed it, after a search with a learned potential. It's the lowest structure found in which the adsorbate stays whole, but the search also met a lower product of a reaction. In that functional it lies at -2.04 eV from the clean slab and the free adsorbate.", "series": ["Core levels after adsorption of NHx on TiN(111), with a full layer of O in the places of the next N, and H on one O in three, changing the number of H", "Core levels after adsorption of the radicals CH3, NH2, OH and F on TiN(111), with a full layer of O in the places of the next N, and H on one O in three, changing the element", "Core levels after adsorption of NH2 on the metals, nitrides and oxides that meet in selective deposition, changing the surface", "Core levels after adsorption of NH2 on TiN(111), changing how the surface is ended"], "slab": "The slab was cut from the bulk crystal, with 7 atomic layers, of which 4 are Ti. The lowest 3 are held at the bulk's places. A held layer of O covers its back. Here its cell has 48 Ti, 37 N, 24 O and 6 H in all, on 0.93 nm², which makes 1.08 of the added species per nm². The full, ordered layer is an idealised ending.", "definition": "A binding energy is the energy that takes one electron out of that atom's core shell, with the other electrons relaxed and the nuclei held, as in the main line of an X-ray photoelectron spectrum (XPS). It counts from the Fermi level. For a shift from a gas, the clean face's work function is added. A shift is this line less the other, so that a positive one is a higher binding energy. Its initial-state part is the change in the depth of the shell's Kohn–Sham level without a hole, and its final-state part is the rest, which is negative where the hole is better screened. Satellites, multiplets and vibrations are left out.", "method": "Plane-wave PAW DFT in VASP 6.6.1, in r²SCAN, RPBE and PBEsol, all on that one structure, with a cutoff of 450 eV, real-space projectors, Gaussian smearing of 0.15 eV, a shifted 3×3 mesh, and the Coulomb kernel cut off across the vacuum. The PAW files are Ti_sv, N_GW, O and H. Each energy is the difference of two self-consistent total energies, with and without the hole (ΔSCF). The hole is spherical and has no spin, and the rest of the core is frozen. The runs have no spin. The electron goes to the Fermi level. Our own classical correction, for a charge and its mirror image with the calculated dipole, takes out the repulsion of the hole's periodic images. Charges are Bader's, from critic2, and count the hole's own. They're only a rough guide to a shift, since a hole makes its atom's basin swell, and the border between two atoms of one element moves easily. So a species' gain of Bader electrons overstates what the hole draws from the slab, most of all where its atom is bonded to the surface. A bond here is a distance within about 0.4 Å of the sum of two covalent radii.", "scale": "The calculation gives only differences, so each functional is made to match one measured line of each element, which no shift depends on: N 1s at 405.52 eV in NH3 gas (as given by Jana and Herbert, 2023); Ti 2p3/2 at 453.8 eV from the Fermi level in titanium (as given by the X-Ray Data Booklet).", "known_errors": "Our lab check was on faces of metals, clean and with atoms or small molecules. r²SCAN missed 19 measured shifts of the substrate's own top atoms by 0.07 eV on average, or 20% of their mean size (RPBE by 0.06 eV and PBEsol by 0.06 eV), and by 0.1 at most, and had the right sign in 15 of the 15 of 0.2 eV or more. It missed 34 binding energies by 0.20 eV on average, or 0.05% (RPBE by 0.26 eV and PBEsol by 0.27 eV), and by 0.7 at most. In a change of those from one species or surface to another it missed by 0.29 eV, or 23% of the changes' mean size. That met our own marks. It had no case like this one, with such a species on this sort of substrate, so these values' errors may be larger. The scale of Ti is set in a metallic crystal, and carries over to other materials less well. On such scales r²SCAN's binding energies of gases were off from measurements by -0.1 to +0.1 eV for Sn, -1.2 to -0.3 eV for Ti, -1.1 to -0.3 eV for Cr, +0.3 to +0.4 eV for Fe and +0.2 to +0.9 eV for Co (at most 0.3%), and no other element was tested. A distance between such a line and another element's has that error too, and shifts between like compounds should be surer. On the molecules by which we chose the PAW files, r²SCAN's shifts differed on average from those of all-electron PySCF, whose whole core relaxes, by 0.04 eV for N (1%; 8 molecules; 0.02 eV in the final-state part alone) and 0.09 eV for Ti (3%; 3 molecules; 0.10 eV in the final-state part alone). In tests on Al, Cu or Ru, a line moved by 0.02 eV on average and 0.07 at most with the holes twice as far apart, at the same coverage (6 holes, in PBEsol); by 0.01 eV on average and 0.02 at most with a finer k-mesh (6 holes, in PBEsol); by 0.04 eV on average and 0.14 at most with a cutoff of 600 eV and exact projectors (6 holes, in r²SCAN). At the top of a tall species the holes' distance moved one by 0.11 eV. No thicker slab of a metal was tested. No shift of a surface species from a free molecule was checked against measurements, and such a one also has the error of the face's vacuum level. The lines are for this coverage, and include the field of the species in the other cells. In three PBEsol tests outside metals, a quarter of the coverage moved a line by 0.14 to 0.37 eV, or 14 to 27% of the species' change to the vacuum level. A line also depends on its structure: bonds 0.02 Å shorter moved one molecule's Hf 4f by 0.22 eV.", "substrate": {"about": "Its own lines are of a hole in a supercell of 128 atoms of the bulk crystal, at the slab's calculated lattice. The scales' crystals have lattices of their own, so even a pure metal's line can differ a little from the one that sets its scale.", "binding_energy_eV": {"Ti 2p3/2": {"r²SCAN": 454.73, "RPBE": 454.75, "PBEsol": 454.76}, "N 1s": {"r²SCAN": 397.22, "RPBE": 397.22, "PBEsol": 397.43}}, "clean_face's_work_function_eV": {"r²SCAN": 3.48, "RPBE": 3.35, "PBEsol": 3.56}, "work_function_with_the_species_in_r²SCAN_eV": 2.85}, "lines": [{"line": "N 1s", "atom": "N1", "which_is": "N in NH2, bonded to 2 H, and to Ti of the surface", "atoms_like_it_with_itself": 1, "bond_lengths_ang": {"H": [1.01, 1.01], "surface Ti": [1.89]}, "height_over_the_clean_face's_outermost_heavy_atom_ang": 2.5, "doubt": "With a hole in every cell the work function is under 2 eV, so the species probably draws too many electrons. In one such test, putting the holes twice as far apart cut those by 30%, and the line by 0.11 eV.", "binding_energy_eV": {"r²SCAN": 398.92, "RPBE": 398.74, "PBEsol": 398.82}, "shifts": [{"from": "the substrate's own line", "eV": {"r²SCAN": 1.71, "RPBE": 1.53, "PBEsol": 1.38}, "initial-state_part_in_r²SCAN_eV": 0.05, "final-state_part_in_r²SCAN_eV": 1.66}, {"from": "free NH3's N bonded to 3 H", "eV": {"r²SCAN": -3.11, "RPBE": -3.43, "PBEsol": -3.15}, "initial-state_part_in_r²SCAN_eV": 0.55, "final-state_part_in_r²SCAN_eV": -3.66}], "in_r²SCAN": {"bader_charge_without_and_with_the_hole_e": [-1.34, -1.27], "species'_gain_of_bader_electrons_with_the_hole": 0.58, "correction_for_the_hole's_images_already_included_eV": -0.05}}, {"line": "Ti 2p3/2", "atom": "Ti2", "which_is": "surface Ti bonded to 3 O, and to N of the species", "atoms_like_it_with_itself": 1, "bond_lengths_ang": {"O": [1.8, 1.8, 1.98], "species N": [1.89]}, "height_over_the_clean_face's_outermost_heavy_atom_ang": 0.6, "binding_energy_eV": {"r²SCAN": 455.87, "RPBE": 455.79, "PBEsol": 455.76}, "shifts": [{"from": "the substrate's own line", "eV": {"r²SCAN": 1.15, "RPBE": 1.03, "PBEsol": 1.01}, "initial-state_part_in_r²SCAN_eV": 1.25, "final-state_part_in_r²SCAN_eV": -0.1}], "in_r²SCAN": {"bader_charge_without_and_with_the_hole_e": [2.16, 1.78], "correction_for_the_hole's_images_already_included_eV": 0.0}}], "agreement_of_the_functionals": {"shifts_whose_sign_they_agree_on": 3, "shifts_whose_sign_they_disagree_on": 0, "their_mean_span": "0.26 eV, or 13% of the shifts' mean size"}, "clean_face's_top_atoms'_binding_energies_in_r²SCAN_eV": ["Ti bonded to 3 O and 3 N, 1.1 Å deep: 455.04", "N bonded to 6 Ti, 2.3 Å deep: 397.35", "Ti bonded to 6 N, 3.6 Å deep: 454.60"], "structure": {"about": "In Å, with z along the outward normal. The atoms with lines are numbered, and the rest of the species and the slab's nearest atoms follow.", "cell_ang": [[10.347, 0.0, 0.0], [-5.174, 8.961, 0.0], [0.0, 0.0, 23.0]], "atoms": ["N1 0.00 0.00 0.00", "Ti2 0.08 0.00 -1.89", "H -0.08 0.83 0.57", "H -0.08 -0.83 0.57", "O -0.72 -1.51 -2.44", "O -0.72 1.51 -2.43", "O 2.02 0.00 -2.30", "H 2.63 0.00 -1.54", "N -1.61 0.00 -4.81", "Ti -2.37 -1.52 -3.65", "Ti -2.37 1.52 -3.65", "Ti 0.23 2.90 -3.65", "Ti 0.23 -2.90 -3.65", "N 1.05 1.51 -4.80", "N 1.05 -1.51 -4.80", "O -3.29 0.00 -2.47", "H -3.34 -0.01 -1.51", "O 1.90 2.98 -2.57", "O 1.90 -2.98 -2.57", "Ti 2.77 -1.57 -3.66", "Ti 2.77 1.57 -3.66"]}, "run_times": ["the ground state of a slab in VASP, in PBEsol and then RPBE and then r²SCAN (115 atoms): 1,855 s on 16 vCPUs (AMD EPYC).", "a core hole of a slab in VASP, in PBEsol and then RPBE and then r²SCAN, 2 runs (115 atoms): 2,862 to 4,157 s each on 16 vCPUs (AMD EPYC)."]}